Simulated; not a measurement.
{"material": "amorphous La₀.₈Zr₀.₂O₁.₁₆N₀.₂₉ on 4H-SiC", "family": "amorphous insulators on GaN and silicon carbide", "design": {"channel": "4H-SiC", "host": "La", "guest": "Zr", "share": 0.2, "nitrogen": 0.2}, "what": "one cell of amorphous La₀.₈Zr₀.₂O₁.₁₆N₀.₂₉", "formula": "La32Zr8N12O46", "method": "Quenched from the melt with the learned potential PET-MAD, which also gave the vibrations, and relaxed with its cell in r²SCAN (our DFT code). The gap with vibrations is from one snapshot, so its difference from the gap at rest is noisy. A gap is at Γ. It passes over one filled level for every 20 anions, and up to as many empty ones that are spread over fewer than ten atoms. The optical permittivity is from r²SCAN in VASP.", "check_against_measurements": {"summary": "Barriers for holes were compared with 18 photoemission values from three groups, mostly of simple oxides on GaN. A change of insulator within one group's values was 0.63 eV off, against 1.03 eV for predicting no change, but among the metal oxides alone it was hardly better than predicting no change. Barriers for electrons failed the same check (1.6 eV off, no better than no change), and oxynitrides, the interface's own dipole and the other properties are unchecked.", "properties": {"barrier for holes": {"bar": "missed, with an error in a change of 0.63 eV, where 0.5 was allowed and predicting no change gives 1.03", "least_change_taken_as_resolved": "0.65 eV"}}, "failed": {"barrier for electrons": "an error in a change of 1.63 eV, against a bar of 0.50 and 1.60 for predicting no change"}}, "known_limit": "Against 12 measured cases on GaN and SiC, ten of this method's conduction edges were within about 0.8 eV, as often high as low. MgO's was about 3 eV too low, and that of an oxide of Al and Ti 1.5 eV too high. So a change in the barrier for electrons between insulators was no better than predicting none.", "caveats": ["By our own rule, a cell is partly crystallised if its cations' strongest Bragg peak is over half a perfect crystal's. Glassy ones have 0.15 to 0.4 of it, and some lie between.", "The hybrid's gaps of these glasses can miss those of real films by about 2 eV either way. Silica's is 9.9 eV against a measured 8.9 (Afanas'ev and Stesmans, 2000), and MgO's barriers on GaN are 2.3 eV for holes and 0.1 for electrons, against a measured 1.2 and 2.8 (Supardan and colleagues, 2019)."], "quench_ps": 13.8, "partly_crystallised": true, "density_g_cm3": 5.798, "optical_permittivity_zz": 4.797, "gap_ev": {"r2scan": 2.492, "hse06": 3.282, "dielectric_dependent_pbe0": 3.713, "dielectric_dependent_pbe0_with_vibrations": 3.649}, "cations": {"La": {"anions_around": 6.25, "median_bond_angstrom": 2.504}, "Zr": {"anions_around": 5.25, "median_bond_angstrom": 2.1}}, "largest_force_left_ev_angstrom": 0.055, "structure_from_learned_potential": {"lattice_angstrom": [[12.002, 0.0, 0.0], [0.0, 12.002, 0.0], [0.0, 0.0, 12.002]], "sites_fractional": [["N", 0.4704, 0.4014, 0.0704], ["La", 0.9883, 0.3599, 0.8641], ["La", 0.6784, 0.4647, 0.9879], ["La", 0.4173, 0.8054, 0.6385], ["O", 0.3063, 0.2256, 0.048], ["O", 0.2209, 0.0363, 0.4173], ["Zr", 0.963, 0.1489, 0.6948], ["La", 0.9587, 0.4309, 0.5598], ["La", 0.0245, 0.9162, 0.1929], ["Zr", 0.4909, 0.1687, 0.6676], ["O", 0.804, 0.5375, 0.6496], ["N", 0.8586, 0.2658, 0.628], ["La", 0.6343, 0.9914, 0.1284], ["La", 0.1865, 0.8163, 0.8965], ["O", 0.9317, 0.1301, 0.3609], ["O", 0.9808, 0.8487, 0.4034], ["O", 0.7925, 0.6567, 0.9644], ["O", 0.5396, 0.634, 0.5816], ["La", 0.7222, 0.6882, 0.5513], ["O", 0.5471, 0.861, 0.7683], ["La", 0.6875, 0.9657, 0.6752], ["La", 0.8972, 0.629, 0.7947], ["O", 0.0467, 0.0566, 0.5769], ["O", 0.1079, 0.2247, 0.7595], ["N", 0.0555, 0.7448, 0.771], ["Zr", 0.9945, 0.6728, 0.3929], ["O", 0.578, 0.3328, 0.8498], ["O", 0.5384, 0.8643, 0.033], ["N", 0.4265, 0.0298, 0.599], ["La", 0.2812, 0.072, 0.1941], ["O", 0.3934, 0.8403, 0.4344], ["O", 0.3034, 0.5177, 0.2458], ["La", 0.235, 0.0368, 0.6625], ["O", 0.5947, 0.1006, 0.7829], ["N", 0.312, 0.4107, 0.8756], ["O", 0.537, 0.6051, 0.9342], ["La", 0.9241, 0.966, 0.9164], ["O", 0.8735, 0.002, 0.717], ["O", 0.2705, 0.9942, 0.005], ["N", 0.3591, 0.1757, 0.7955], ["Zr", 0.0931, 0.1541, 0.4265], ["La", 0.4737, 0.4796, 0.4966], ["O", 0.7779, 0.7738, 0.7255], ["Zr", 0.2328, 0.8624, 0.41], ["O", 0.6845, 0.0901, 0.3123], ["La", 0.9677, 0.2417, 0.1823], ["O", 0.6258, 0.1451, 0.5509], ["O", 0.9713, 0.666, 0.5598], ["La", 0.4769, 0.5653, 0.1594], ["O", 0.0217, 0.8329, 0.0257], ["O", 0.3161, 0.906, 0.7801], ["La", 0.1599, 0.1383, 0.9379], ["N", 0.1394, 0.2398, 0.2771], ["O", 0.4607, 0.0831, 0.2438], ["O", 0.813, 0.6299, 0.3628], ["O", 0.9177, 0.1684, 0.8688], ["N", 0.1203, 0.2914, 0.5207], ["O", 0.0075, 0.6931, 0.2187], ["La", 0.762, 0.2268, 0.4448], ["N", 0.8088, 0.4185, 0.8562], ["O", 0.2833, 0.4911, 0.5462], ["N", 0.6792, 0.8846, 0.4945], ["O", 0.3156, 0.6696, 0.7642], ["O", 0.6879, 0.564, 0.171], ["La", 0.4426, 0.9954, 0.8962], ["La", 0.5513, 0.2614, 0.1816], ["La", 0.1923, 0.4143, 0.3802], ["La", 0.8308, 0.6975, 0.1461], ["N", 0.2092, 0.8741, 0.2367], ["La", 0.2443, 0.4044, 0.078], ["Zr", 0.7226, 0.4844, 0.324], ["O", 0.0183, 0.0775, 0.0814], ["La", 0.9939, 0.8645, 0.6302], ["O", 0.0677, 0.3286, 0.0359], ["La", 0.6993, 0.3876, 0.6942], ["O", 0.025, 0.5015, 0.3895], ["La", 0.7147, 0.1882, 0.9128], ["Zr", 0.3742, 0.5709, 0.8877], ["O", 0.8144, 0.3551, 0.2949], ["La", 0.517, 0.0056, 0.4259], ["N", 0.2911, 0.6204, 0.0224], ["O", 0.5335, 0.1486, 0.0128], ["O", 0.064, 0.4805, 0.7152], ["O", 0.5522, 0.4455, 0.3073], ["O", 0.4553, 0.3304, 0.6115], ["O", 0.6909, 0.424, 0.483], ["La", 0.1995, 0.6838, 0.1911], ["O", 0.7137, 0.2853, 0.0798], ["O", 0.7975, 0.8811, 0.1941], ["O", 0.196, 0.8458, 0.5825], ["La", 0.2512, 0.3455, 0.6868], ["La", 0.8143, 0.9524, 0.3748], ["La", 0.6407, 0.7673, 0.9012], ["O", 0.0944, 0.9914, 0.8162], ["Zr", 0.4288, 0.2831, 0.9217], ["O", 0.1668, 0.6937, 0.4006], ["O", 0.7371, 0.9916, 0.9621], ["La", 0.1664, 0.6407, 0.6361]]}, "structure_after_r2scan": {"lattice_angstrom": [[11.943, -0.011, 0.15], [-0.011, 11.972, 0.085], [0.15, 0.085, 12.18]], "sites_fractional": [["N", 0.4752, 0.3963, 0.0733], ["La", 0.9872, 0.357, 0.8668], ["La", 0.6821, 0.4653, 0.9839], ["La", 0.4197, 0.8058, 0.6396], ["O", 0.301, 0.2294, 0.0458], ["O", 0.2258, 0.0401, 0.4212], ["Zr", 0.9631, 0.1483, 0.6956], ["La", 0.9617, 0.4296, 0.5618], ["La", 0.0263, 0.9194, 0.1933], ["Zr", 0.4889, 0.1688, 0.6715], ["O", 0.7974, 0.5379, 0.6464], ["N", 0.8565, 0.2623, 0.6285], ["La", 0.6271, 0.9845, 0.1291], ["La", 0.1805, 0.8095, 0.8929], ["O", 0.9333, 0.1279, 0.3632], ["O", 0.9758, 0.8466, 0.4058], ["O", 0.7941, 0.66, 0.9601], ["O", 0.5381, 0.6364, 0.5787], ["La", 0.7226, 0.6879, 0.5478], ["O", 0.5476, 0.8576, 0.7695], ["La", 0.6883, 0.9659, 0.6742], ["La", 0.8939, 0.6256, 0.7874], ["O", 0.0445, 0.0551, 0.5782], ["O", 0.108, 0.223, 0.7573], ["N", 0.0537, 0.7435, 0.7683], ["Zr", 0.9972, 0.6721, 0.3921], ["O", 0.5803, 0.3333, 0.8538], ["O", 0.5325, 0.8593, 0.0393], ["N", 0.4255, 0.0313, 0.604], ["La", 0.283, 0.0788, 0.1947], ["O", 0.3948, 0.8452, 0.4359], ["O", 0.2998, 0.5191, 0.2384], ["La", 0.2324, 0.0348, 0.6653], ["O", 0.596, 0.1018, 0.7809], ["N", 0.3141, 0.4116, 0.8778], ["O", 0.537, 0.605, 0.9336], ["La", 0.922, 0.963, 0.9187], ["O", 0.8724, 0.0022, 0.7215], ["O", 0.2693, 0.9956, 0.0064], ["N", 0.3584, 0.1745, 0.8021], ["Zr", 0.0949, 0.1544, 0.4267], ["La", 0.4773, 0.4795, 0.4988], ["O", 0.7836, 0.7759, 0.7154], ["Zr", 0.2347, 0.8667, 0.4122], ["O", 0.6849, 0.0922, 0.3132], ["La", 0.9639, 0.2425, 0.1861], ["O", 0.6216, 0.1512, 0.55], ["O", 0.9733, 0.6615, 0.5587], ["La", 0.479, 0.5602, 0.1555], ["O", 0.016, 0.8311, 0.0301], ["O", 0.3147, 0.9022, 0.7824], ["La", 0.1616, 0.1364, 0.9376], ["N", 0.1433, 0.2377, 0.2768], ["O", 0.4618, 0.0881, 0.2472], ["O", 0.8154, 0.6284, 0.3618], ["O", 0.9168, 0.1675, 0.8692], ["N", 0.1206, 0.2904, 0.5198], ["O", 0.016, 0.6927, 0.2209], ["La", 0.7633, 0.2264, 0.4445], ["N", 0.8125, 0.4216, 0.8492], ["O", 0.2838, 0.4902, 0.5437], ["N", 0.6773, 0.889, 0.4955], ["O", 0.3148, 0.6653, 0.7596], ["O", 0.6979, 0.5598, 0.1671], ["La", 0.4392, 0.9938, 0.8963], ["La", 0.5635, 0.2599, 0.1824], ["La", 0.1976, 0.4137, 0.3804], ["La", 0.8421, 0.6967, 0.1394], ["N", 0.2095, 0.8837, 0.2411], ["La", 0.2376, 0.4085, 0.0783], ["Zr", 0.7242, 0.4854, 0.3219], ["O", 0.013, 0.0794, 0.0828], ["La", 0.9872, 0.8625, 0.6279], ["O", 0.0562, 0.3455, 0.0435], ["La", 0.7, 0.3832, 0.6938], ["O", 0.0295, 0.5004, 0.3926], ["La", 0.7132, 0.1829, 0.9125], ["Zr", 0.3737, 0.5736, 0.8864], ["O", 0.8099, 0.351, 0.2908], ["La", 0.516, 0.0133, 0.4295], ["N", 0.2845, 0.623, 0.0164], ["O", 0.5349, 0.1428, 0.0162], ["O", 0.0665, 0.4769, 0.7138], ["O", 0.5518, 0.4519, 0.3087], ["O", 0.4526, 0.3304, 0.6164], ["O", 0.6906, 0.425, 0.4802], ["La", 0.2093, 0.6932, 0.1905], ["O", 0.7219, 0.2823, 0.074], ["O", 0.7923, 0.8748, 0.1923], ["O", 0.1964, 0.846, 0.5817], ["La", 0.2513, 0.3488, 0.6898], ["La", 0.8101, 0.95, 0.369], ["La", 0.6408, 0.7714, 0.9059], ["O", 0.0943, 0.9905, 0.8203], ["Zr", 0.4275, 0.286, 0.9259], ["O", 0.1693, 0.6974, 0.4007], ["O", 0.7303, 0.9801, 0.9602], ["La", 0.1671, 0.6412, 0.6316]]}, "run_times": ["r²SCAN and HSE06 on the channel's crystal in our DFT code (8 atoms): 8 s on 16 vCPUs (Intel Xeon).", "melt, quench and vibrations of the glass with PET-MAD, 6 runs (98 atoms): 1,315 to 2,232 s each on 4 vCPUs (AMD EPYC).", "r²SCAN relaxation of the glass in our DFT code, 6 runs (98 atoms): 118 to 573 s each on 16 vCPUs (AMD EPYC, Intel Xeon).", "levels of the glass in our DFT code, once with HSE06 and twice with dielectric-dependent PBE0, 6 runs (98 atoms): 279 to 689 s each on 16 vCPUs (AMD EPYC).", "melt and quench of the insulator on the channel with PET-MAD, 10 runs (265 atoms): 795 to 1,283 s each on 16 vCPUs (AMD EPYC, Intel Xeon).", "r²SCAN relaxation of the stack in our DFT code, 10 runs (361 atoms): 235 to 1,020 s each on 16 vCPUs (AMD EPYC, Intel Xeon)."]}